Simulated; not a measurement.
{"formula": "C10H7Cu3I2N2S", "space_group": "C2/m", "property": "band gap under pressure", "method": {"name": "r²SCAN+rVV10, from cells of slightly less and more volume with the shape and atoms relaxed, at 0 K", "program": "dft", "known_error": "In our tests of r²SCAN on nine mostly stiff crystals without moments, the gap's dE/d ln V was on average 1.0 eV from the measured one and its dE/dP 7 meV per GPa, though a soft crystal's error per GPa can be many times that."}, "notes": ["Its molecules, chains or layers are only weakly bound to one another, so the modulus, and any slope per GPa, is rough.", "The slopes leave out spin–orbit coupling, which can change them.", "The remaining notes are on the crystal's structure and ground state.", "r²SCAN binds monovalent Cu in halides too weakly against divalent Cu and the metal, by 0.3 to 0.5 eV for each Cu atom in our tests against measurement. So it makes the real CuCl, CuBr and CuI unstable, and halides with less Cu too stable.", "r²SCAN+rVV10 puts Cu's and Ag's filled d levels too high, so such a compound's gap is typically 0.6 to 1.1 eV too narrow, and can close."], "values": {"gap_slope_with_pressure_meV_per_GPa": -88.3, "gap_slope_with_log_volume_eV": 1.43, "least_direct_gap_slope_with_log_volume_eV": 1.18, "hydrostatic_bulk_modulus_GPa": 16.1}, "structure": {"cell": {"a": 12.186, "b": 9.371, "c": 11.899, "beta": 106.03}, "sites": [["Cu", "4i", 0.044, 0, 0.9129], ["Cu", "8j", 0.1852, 0.1977, 0.9002], ["C", "4i", 0.2983, 0, 0.1282], ["C", "4i", 0.3387, 0, 0.366], ["C", "4i", 0.3579, 0, 0.4935], ["C", "4i", 0.3973, 0, 0.7376], ["C", "8j", 0.1122, 0.3719, 0.3232], ["C", "8j", 0.1315, 0.3716, 0.4437], ["C", "8j", 0.1691, 0.3747, 0.6989], ["N", "8j", 0.1887, 0.3736, 0.8152], ["H", "4i", 0.4132, 0, 0.8318], ["H", "8j", 0.1024, 0.2713, 0.2765], ["H", "8j", 0.1366, 0.2695, 0.4876], ["H", "8j", 0.1584, 0.2701, 0.6586], ["S", "4i", 0.2686, 0, 0.9773], ["I", "4g", 0, 0.2387, 0], ["I", "4i", 0.0434, 0, 0.6973]], "relaxed_in": "r²SCAN+rVV10", "starting_structure": "a measured one from the Crystallography Open Database"}, "ground_state": {"method": "r²SCAN+rVV10", "program": "dft", "energy_above_hull_meV_per_atom": 227, "band_gap_eV": 1.52, "band_gap_with_spin_orbit_eV": 1.49, "magnetic_order": "none"}, "notes_on_the_results": {"notes": ["With 2% less and more volume (steps of 0.02 in ln V), and the shape and atoms relaxed, the pressure changes by +0.35 and −0.30 GPa, which is a bulk modulus of 16.1 GPa. Each 1% of volume changes a by 0.71%, b by 0.06% and c by 0.23%, and the angles too.", "The r²SCAN+rVV10 gap changes by −30 meV when squeezed and by +27 meV when stretched, so dE/d ln V is 1.43 eV and dE/dP is −88.3 meV per GPa.", "The least direct gap changes by −25 meV when squeezed and by +22 meV when stretched, so its dE/d ln V is 1.18 eV and its dE/dP is −72.9 meV per GPa."]}, "run_times": {"this_property": ["r²SCAN+rVV10 relaxation in a fixed cell, 9 runs (50 atoms, 64 k-points): from 18 s (2 steps) to 71 s (8 steps) on 16 vCPUs (AMD EPYC), summing to 6.5 min.", "r²SCAN+rVV10 single point with band energies, 3 runs (50 atoms, 16 k-points, bands at 32 k-points): 14 to 16 s each on 16 vCPUs (AMD EPYC), summing to 45 s.", "Together these used 1.9 vCPU-hours."]}}